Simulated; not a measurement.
{"series": "Ions by the loss of OMe2 from MCl2(OMe2), in the gas", "what_changes": "the central atom, M", "about": "These values are gathered from the members' own records, and the series may have further members that aren't given here. A pair of members is compared in the methods that have both. The methods disagree on it if two put it in opposite orders, each by more than any stated margin, and it's otherwise too close to tell if one is within that margin. Signs are counted likewise. A percentage is null where the mean size is within the margin. Agreement between methods doesn't show that they're right.", "quantities": [{"quantity": "the threshold at 0 K of dissociative ionisation, in eV", "methods_and_checks": ["A threshold is the least energy that an electron has to bring for the parts at rest, with no barrier or resonance calculated, and a negative one means that the step gives out energy. Single points in PySCF, in a triple-zeta basis with diffuse functions (quadruple zeta for CCSD(T)), on ωB97X-D3(BJ) structures, with a shared spin–orbit shift and, unless the value is vertical, zero-point energy. A member may never have been made. Each ion has the lowest form that any start reached. Other isomers weren't searched for, and may lie lower. The check that follows covers only the members that are marked as within it. On 16 measured thresholds of dissociative ionisation (of halomethanes, three hydrides and three carbonyls), ωB97M-V is off by a mean of 0.25 eV (2.1%), which passes the limit of 3% that was set beforehand, as do its trends."], "members": [{"member": "e⁻ + CoCl2(OMe2) → CoCl2⁺ + Me2O + 2 e⁻", "ωB97M-V": 11.7, "PBE0-D3(BJ)": 11.24, "r²SCAN-D4": 10.79, "B2GP-PLYP-D3(BJ)": 11.56, "CCSD(T)": 11.6}, {"member": "e⁻ + NiCl2(OMe2) → NiCl2⁺ + Me2O + 2 e⁻", "note": "The methods disagree on the spin of NiCl2⁺: in CCSD(T) the quartet, at the neutral's structure, is 0.12 eV below the relaxed doublet that is given, in electronic energy. The methods disagree on the spin of NiCl2⁺: the quartet is lower in PBE0-D3(BJ) and r²SCAN-D4, by up to 0.57 eV. The relaxed NiCl2⁺ is taken as the doublet in every method. In ωB97M-V, NiCl2⁺ is a mixture of spins (⟨S²⟩ is 1.50, against 0.75 for a pure doublet), and no energy is corrected for that.", "ωB97M-V": 12.29, "PBE0-D3(BJ)": 12.11, "r²SCAN-D4": 12.18, "B2GP-PLYP-D3(BJ)": 12.43, "CCSD(T)": 12.57}, {"member": "e⁻ + ZnCl2(OMe2) → ZnCl2⁺ + Me2O + 2 e⁻", "ωB97M-V": 12.46, "PBE0-D3(BJ)": 12.13, "r²SCAN-D4": 11.98, "B2GP-PLYP-D3(BJ)": 12.47, "CCSD(T)": 12.57}, {"member": "e⁻ + SiCl2(OMe2) → SiCl2⁺ + Me2O + 2 e⁻", "ωB97M-V": 10.29, "PBE0-D3(BJ)": 10.12, "r²SCAN-D4": 9.99, "B2GP-PLYP-D3(BJ)": 10.18, "CCSD(T)": 10.29}, {"member": "e⁻ + GeCl2(OMe2) → GeCl2⁺ + Me2O + 2 e⁻", "ωB97M-V": 10.81, "PBE0-D3(BJ)": 10.68, "r²SCAN-D4": 10.68, "B2GP-PLYP-D3(BJ)": 10.8, "CCSD(T)": 10.86}, {"member": "e⁻ + SnCl2(OMe2) → SnCl2⁺ + Me2O + 2 e⁻", "ωB97M-V": 10.7, "PBE0-D3(BJ)": 10.55, "r²SCAN-D4": 10.56, "B2GP-PLYP-D3(BJ)": 10.75, "CCSD(T)": 10.78}], "agreement": {"margin": 0.05, "all methods": {"on_each_member's_sign": {"agree": 6, "disagree": 0}, "on_each_pair's_order": {"agree": 13, "disagree": 1, "too_close_to_tell": 1}}, "PBE0-D3(BJ) against ωB97M-V": {"on_each_member's_sign": {"agree": 6, "disagree": 0}, "on_each_pair's_order": {"agree": 14, "disagree": 0, "too_close_to_tell": 1}, "mean_difference": -0.237, "mean_absolute_difference_as_percent_of_the_mean_size": 2.1, "mean_absolute_difference_in_changes_between_members_as_percent_of_their_mean_size": 13.3}, "r²SCAN-D4 against ωB97M-V": {"on_each_member's_sign": {"agree": 6, "disagree": 0}, "on_each_pair's_order": {"agree": 14, "disagree": 1}, "mean_difference": -0.345, "mean_absolute_difference_as_percent_of_the_mean_size": 3.0, "mean_absolute_difference_in_changes_between_members_as_percent_of_their_mean_size": 31.6}, "B2GP-PLYP-D3(BJ) against ωB97M-V": {"on_each_member's_sign": {"agree": 6, "disagree": 0}, "on_each_pair's_order": {"agree": 13, "disagree": 0, "too_close_to_tell": 2}, "mean_difference": -0.01, "mean_absolute_difference_as_percent_of_the_mean_size": 0.7, "mean_absolute_difference_in_changes_between_members_as_percent_of_their_mean_size": 11.5}, "CCSD(T) against ωB97M-V": {"on_each_member's_sign": {"agree": 6, "disagree": 0}, "on_each_pair's_order": {"agree": 14, "disagree": 0, "too_close_to_tell": 1}, "mean_difference": 0.07, "mean_absolute_difference_as_percent_of_the_mean_size": 0.9, "mean_absolute_difference_in_changes_between_members_as_percent_of_their_mean_size": 13.7}}}, {"quantity": "the threshold at 0 K of dissociative attachment, with the electron on what remains, in eV", "methods_and_checks": ["A threshold is the least energy that an electron has to bring for the parts at rest, with no barrier or resonance calculated, and a negative one means that the step gives out energy. Single points in PySCF, in a triple-zeta basis with diffuse functions (quadruple zeta for CCSD(T)), on ωB97X-D3(BJ) structures, with a shared spin–orbit shift and, unless the value is vertical, zero-point energy. A member may never have been made. Each ion has the lowest form that any start reached. Other isomers weren't searched for, and may lie lower. Thresholds of attachment aren't checked against measurements."], "members": [{"member": "e⁻ + CoCl2(OMe2) → CoCl2⁻ + Me2O", "note": "In the reference determinant of B2GP-PLYP-D3(BJ), CoCl2⁻ is a mixture of spins (⟨S²⟩ is 2.17, against 2.00 for a pure triplet), which makes B2GP-PLYP-D3(BJ) less sure.", "ωB97M-V": -1.66, "PBE0-D3(BJ)": -1.57, "r²SCAN-D4": -1.69, "B2GP-PLYP-D3(BJ)": -1.76, "CCSD(T)": -1.49}, {"member": "e⁻ + NiCl2(OMe2) → NiCl2⁻ + Me2O", "ωB97M-V": -2.05, "PBE0-D3(BJ)": -1.98, "r²SCAN-D4": -1.8, "B2GP-PLYP-D3(BJ)": -2.44, "CCSD(T)": -2.05}, {"member": "e⁻ + ZnCl2(OMe2) → ZnCl2⁻ + Me2O", "ωB97M-V": -0.37, "PBE0-D3(BJ)": -0.45, "r²SCAN-D4": -0.48, "B2GP-PLYP-D3(BJ)": -0.31, "CCSD(T)": -0.2}, {"member": "e⁻ + SiCl2(OMe2) → SiCl2⁻ + Me2O", "ωB97M-V": -0.41, "PBE0-D3(BJ)": -0.64, "r²SCAN-D4": -0.68, "B2GP-PLYP-D3(BJ)": -0.48, "CCSD(T)": -0.5}, {"member": "e⁻ + GeCl2(OMe2) → GeCl2⁻ + Me2O", "ωB97M-V": -0.74, "PBE0-D3(BJ)": -0.83, "r²SCAN-D4": -0.84, "B2GP-PLYP-D3(BJ)": -0.7, "CCSD(T)": -0.74}, {"member": "e⁻ + SnCl2(OMe2) → SnCl2⁻ + Me2O", "ωB97M-V": -0.84, "PBE0-D3(BJ)": -0.91, "r²SCAN-D4": -0.91, "B2GP-PLYP-D3(BJ)": -0.78, "CCSD(T)": -0.8}], "agreement": {"margin": 0.05, "all methods": {"on_each_member's_sign": {"agree": 6, "disagree": 0}, "on_each_pair's_order": {"agree": 14, "disagree": 0, "too_close_to_tell": 1}}, "PBE0-D3(BJ) against ωB97M-V": {"on_each_member's_sign": {"agree": 6, "disagree": 0}, "on_each_pair's_order": {"agree": 14, "disagree": 0, "too_close_to_tell": 1}, "mean_difference": -0.0517, "mean_absolute_difference_as_percent_of_the_mean_size": 10.4, "mean_absolute_difference_in_changes_between_members_as_percent_of_their_mean_size": 17.1}, "r²SCAN-D4 against ωB97M-V": {"on_each_member's_sign": {"agree": 6, "disagree": 0}, "on_each_pair's_order": {"agree": 14, "disagree": 0, "too_close_to_tell": 1}, "mean_difference": -0.055, "mean_absolute_difference_as_percent_of_the_mean_size": 13.7, "mean_absolute_difference_in_changes_between_members_as_percent_of_their_mean_size": 23.4}, "B2GP-PLYP-D3(BJ) against ωB97M-V": {"on_each_member's_sign": {"agree": 6, "disagree": 0}, "on_each_pair's_order": {"agree": 14, "disagree": 0, "too_close_to_tell": 1}, "mean_difference": -0.0667, "mean_absolute_difference_as_percent_of_the_mean_size": 11.9, "mean_absolute_difference_in_changes_between_members_as_percent_of_their_mean_size": 23.2}, "CCSD(T) against ωB97M-V": {"on_each_member's_sign": {"agree": 6, "disagree": 0}, "on_each_pair's_order": {"agree": 14, "disagree": 0, "too_close_to_tell": 1}, "mean_difference": 0.0483, "mean_absolute_difference_as_percent_of_the_mean_size": 7.7, "mean_absolute_difference_in_changes_between_members_as_percent_of_their_mean_size": 15.1}}}]}